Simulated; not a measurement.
{"formula": "ZnMnAs2O7", "space_group": "P2_1/c", "property": "Bader charges", "method": {"name": "r²SCAN+U (U = 1.7 eV on Mn), with Bader's analysis of the density", "program": "our DFT code", "known_error": "In our tests on over 100 crystals, our DFT code's and VASP's mean charges of an element differed by 0.01 e in the median, and by about 0.3 e at most, in perchlorates, where our DFT code's match a calculation with all the electrons."}, "notes": ["Sites are numbered by element in the order of the structure's list, and are given only where an element's atoms differ by 0.05 e or more.", "A Bader charge is not an oxidation state: in a salt it's usually smaller, and in an alloy it also counts how the atoms share the space.", "Our own script averages the atoms' charges, and gives any maximum of the density on a bond between two like atoms of a non-metal or metalloid to those atoms.", "The remaining notes are on the crystal's structure and ground state.", "In our tests on oxides of divalent Mn or Ni, the gap in r²SCAN with a U was mostly too narrow, by up to 1.8 eV.", "r²SCAN+U can choose the wrong magnetic order, or give one to a crystal that really has none."], "caution": "The crystal's structure or ground state is in some doubt; see the notes after the results.", "values": {"mean_charges_e": {"Zn": 1.46, "Mn": 1.61, "As": 2.87, "O": -1.26}, "charges_of_unlike_sites_e": {"O1": -1.23, "O2": -1.27, "O3": -1.27, "O4": -1.29, "O5": -1.27, "O6": -1.25, "O7": -1.25}, "mean_basin_volumes_Å3": {"Zn": 9.3, "Mn": 10.7, "As": 7.3, "O": 14.3}}, "structure": {"cell": {"a": 7.29, "b": 8.653, "c": 9.575, "beta": 116.89}, "sites": [["Zn", "4e", 0.2419, 0.0594, 0.1233], ["Mn", "4e", 0.2579, 0.0555, 0.6247], ["As", "4e", 0.0225, 0.74, 0.7154], ["As", "4e", 0.4816, 0.7465, 0.04], ["O", "4e", 0.0065, 0.5804, 0.6106], ["O", "4e", 0.1485, 0.2464, 0.7122], ["O", "4e", 0.0334, 0.598, 0.1243], ["O", "4e", 0.247, 0.7025, 0.8831], ["O", "4e", 0.3562, 0.2536, 0.5404], ["O", "4e", 0.4645, 0.5898, 0.626], ["O", "4e", 0.4948, 0.087, 0.3528]], "relaxed_in": "r²SCAN+U (U = 1.7 eV on Mn)", "starting_structure": "a calculated one from the Materials Project"}, "ground_state": {"method": "r²SCAN+U", "program": "our DFT code", "energy_above_hull_meV_per_atom": 11, "magnetic_order": "antiferromagnetic"}, "notes_on_the_results": {"notes": ["The remaining notes are on the crystal's structure and ground state.", "The crystal's relaxation moved far from the starting structure."]}, "run_times": {"this_property": ["Our DFT code, r²SCAN+U single point with Bader charges (44 atoms, 72 k-points, spin-polarised): 2.2 min on 16 vCPUs (AMD EPYC)."]}}